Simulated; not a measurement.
{"formula": "EuHg", "space_group": "Pm-3m", "property": "optical response and colour of a metal", "method": {"name": "r²SCAN", "program": "dft", "known_error": "In our tests on 21 metals, its reflectance near 633 nm missed the measured one by 4 percentage points in the median, but by 19 to 28 in copper, TiN and AuAl₂, and in an earlier test by 38 in VN."}, "notes": ["The spectrum is that of independent particles, without local fields or spin–orbit coupling. The free electrons' damping isn't calculated, but taken as 0.1 eV. The transitions between bands are smeared by 0.1 eV, and their lifetimes, which would smooth peaks and dips, are left out.", "A reflectance is a flat surface's at normal incidence, and the colour is that of its mirror reflection in daylight. They and ε are means over polarisations. The film is free-standing and has that mean ε, and the sunlight is AM1.5G. The sphere is far smaller than the wavelength, and a value for a range is a mean over photon energy. The dip is the lowest clear local minimum from 390 to 750 nm, and its place is only rough.", "The lowest plasmon is taken as the first energy at which ε₁ rises through zero with an ε₂ under 2, or under 5 if that zero is sharp. The strongest peak of energy loss can lie far higher.", "The remaining notes are on the crystal's structure and ground state.", "r²SCAN puts Eu's filled 4f levels too high, which narrows the gap of a compound of divalent Eu or closes it, and its volume can be 5% too small.", "r²SCAN can choose the wrong magnetic order in a metal."], "caution": "Some of these results are doubtful; see the notes after them.", "values": {"unscreened_plasma_energy_of_free_electrons_eV": 4.22, "polarisation_of_plasmon_and_onset": "in the direction in which the crystal conducts best", "lowest_plasmon_eV": 6.41, "interband_onset_eV": null, "reflectance_percent": {"450 nm": 58, "550 nm": 53, "633 nm": 57, "650 nm": 58}, "permittivity_at_633_nm": {"ε1": -5.6, "ε2": 12}, "dip_in_reflectance": {"wavelength_nm": 560, "reflectance_percent": 52}, "interband_ε2": {"0.5 eV": 47, "0.75 eV": 54, "1 eV": 36, "1.25 eV": 26, "1.5 eV": 17, "2 eV": 12, "3 eV": 6.9, "5 eV": 4.9}, "plasmonic_quality_−ε1/ε2_at_633_nm": 0.46, "colour_CIELAB": {"L*": 78, "a*": 2, "b*": -3, "C*": 4}, "sunlight_absorbed_by_an_opaque_piece_percent": 37, "daylight_through_a_10_nm_film_percent": 34, "width_of_hyperbolic_range_eV": null, "absorption_of_a_small_sphere_in_water_um2_per_um3": {"400 to 700 nm": 25, "700 to 1350 nm": 5.9}, "mean_interband_ε2_from_800_to_2500_nm": 37}, "structure": {"cell": {"a": 3.859}, "sites": [["Eu", "1a", 0, 0, 0], ["Hg", "1b", 0.5, 0.5, 0.5]], "relaxed_in": "r²SCAN", "starting_structure": "a measured one from the Crystallography Open Database"}, "ground_state": {"method": "r²SCAN", "program": "dft", "energy_above_hull_meV_per_atom": 0, "magnetic_order": "antiferromagnetic"}, "notes_on_the_results": {"notes": ["The free electrons' plasma energy is 4.22 eV (4.7 along a, 4.0 along c and 4.0 along b). The plasmon is given for light polarised in the direction in which the crystal conducts best. That polarisation's ε₁ first rises through zero at 4.10 eV, but with an ε₂ of 3.2 that is too damped to count as a plasmon. With such a loss a zero counts only if its width is under a fifth of its energy, and this one's width is 1.19 eV. The lowest zero that is sharp, or has little loss, is the plasmon at 6.41 eV.", "Up to 8 eV, the mean ε₂ of the transitions between bands has local peaks of 57 at 0.7 eV and 5.2 at 5.1 eV. For light polarised in the direction in which the crystal conducts best, the ε₂ of the transitions between bands is already over 1 at 0.3 eV, the lowest energy that is looked at, so no onset is given. A clear window, in which it stays under 1 just above the plasmon, is looked for only where the plasmon lies under 5 eV.", "At 633 nm, depending on the polarisation, the reflectance runs from 55 to 58%, a contrast of 3 points.", "Between 0.5 and 5 eV, a small sphere of it in water absorbs with its most prominent peak at 3.75 eV, where its cross-section for each volume is 93 μm² per μm³ and ε is −2.2 + 3.8i for the polarisation that absorbs most. The sphere's plasmon needs ε₁ near −3.5 and a small ε₂.", "From 4.11 eV to 4.53 eV, ε₁ is negative for one polarisation and positive for another, and that is the widest of several such stretches. But to count as hyperbolic it has to be larger in size than ε₂ in both, and no such range is 0.05 eV wide. Within that stretch it comes nearest at 4.22 eV, where ε is −0.64 + 3.9i along b and 0.59 + 3.6i along a.", "These are the figures of the magnetic order that is given, and can change much with that order. The plasma energy and colour can be far off if the moments are false. Its magnetic order, with its orbitals, has less symmetry than the structure, and so adds to any difference between polarisations. Domains, or warmth, would average that part out. r²SCAN misplaces the f levels of Eu, so the transitions from or to them are unreliable.", "The order of its spins splits polarisations that the structure makes alike, so its contrast between polarisations and any hyperbolic range may owe something to that order, and aren't given as values.", "The remaining notes are on the crystal's structure and ground state.", "In its magnetic order, a distortion strains the crystal by up to 1.2%, which is averaged out in the structure that is given.", "Spin–orbit coupling takes the ground state's density of states at the Fermi level from 0.69 to 0.82 per eV per atom."]}, "run_times": {"this_property": ["r²SCAN single point with independent-particle optics (4 atoms, 1,782 k-points, 56 empty bands, spin-polarised): 40 min on 4 vCPUs (AMD EPYC)."]}}